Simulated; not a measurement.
{"formula": "C20H15AuN2Sn", "space_group": "C2/c", "property": "point defect", "of": {"defect": "C vacancy", "site_is_one_of": [["C", "4e", 0, 0.3052, 0.25], ["C", "4e", 0, 0.4562, 0.25], ["C", "8f", 0.0575, 0.3434, 0.1667], ["C", "8f", 0.0582, 0.4185, 0.1682], ["C", "8f", 0.0774, 0.0852, 0.0183], ["C", "8f", 0.11, 0.1301, 0.1852], ["C", "8f", 0.1463, 0.0427, 0.9761], ["C", "8f", 0.1575, 0.2138, 0.7393], ["C", "8f", 0.2129, 0.132, 0.3087], ["C", "8f", 0.2178, 0.4097, 0.7352], ["C", "8f", 0.2487, 0.0454, 0.0992]]}, "method": {"name": "r²SCAN+rVV10 supercell at one k-point, searched from several starting structures in PBEsol, corrected for its size, and set against HSE06's band edges", "program": "VASP 6.6.1, with our DFT code for the band edges and the permittivity, and pydefect 0.10.1 for the correction"}, "notes": ["The remaining notes are on the crystal's structure and ground state.", "The gap in r²SCAN+rVV10 is typically 20 to 30% too narrow, by our tests."], "caution": "Some of these results are doubtful; see the notes after them.", "values": {"stable_charges": null, "transition_levels": null, "formation_energy_with_fermi_level_at_valence_band_top_eV": null, "formation_energy_with_fermi_level_in_mid_gap_eV": null}, "structure": {"cell": {"a": 14.351, "b": 18.52, "c": 7.324, "beta": 113.14}, "sites": [["N", "8f", 0.1043, 0.1944, 0.5822], ["H", "4e", 0, 0.5148, 0.25], ["H", "8f", -0.0022, 0.0833, 0.9205], ["H", "8f", 0.1027, 0.3149, 0.1002], ["H", "8f", 0.1046, 0.4475, 0.1062], ["H", "8f", 0.1206, 0.0073, 0.8476], ["H", "8f", 0.1379, 0.4069, 0.639], ["H", "8f", 0.1983, 0.4883, 0.934], ["H", "8f", 0.2401, 0.1659, 0.4401], ["Au", "4c", 0.25, 0.25, 0], ["Sn", "4e", 0, 0.19, 0.25], ["C", "4e", 0, 0.3052, 0.25], ["C", "4e", 0, 0.4562, 0.25], ["C", "8f", 0.0575, 0.3434, 0.1667], ["C", "8f", 0.0582, 0.4185, 0.1682], ["C", "8f", 0.0774, 0.0852, 0.0183], ["C", "8f", 0.11, 0.1301, 0.1852], ["C", "8f", 0.1463, 0.0427, 0.9761], ["C", "8f", 0.1575, 0.2138, 0.7393], ["C", "8f", 0.2129, 0.132, 0.3087], ["C", "8f", 0.2178, 0.4097, 0.7352], ["C", "8f", 0.2487, 0.0454, 0.0992]], "relaxed_in": "r²SCAN+rVV10", "starting_structure": "a measured one from the Crystallography Open Database"}, "ground_state": {"method": "r²SCAN+rVV10", "program": "our DFT code", "energy_above_hull_meV_per_atom": 254, "magnetic_order": "none"}, "notes_on_the_results": {"notes": ["Charges from +2 to −2 were calculated, in a supercell of 156 atoms whose images lie 12.2 Å apart. There, at one mean-value k-point, away from Γ, VASP relaxed ten defect structures with PBEsol, and then, with r²SCAN+rVV10, the best at each charge that the defect held. A relaxation stops, often at its first step in the second functional, once it is predicted to gain under 4 meV more in the first or 8 meV in the second, and that gain is counted. One that runs out of steps may have up to 50 meV left. The size correction (after Kumagai and Oba) uses a static permittivity of 3.4 to 4.2 by axis. Of the eleven sites that C has, only three were calculated.", "The band edges are HSE06's, by our DFT code, 4.9 eV apart. Aligned by the mean electrostatic potential, HSE06's valence-band top lies 0.36 eV below r²SCAN+rVV10's, and its conduction-band bottom 0.42 eV above r²SCAN+rVV10's, whose gap is 4.07 eV with the supercell's settings. These values leave out spin–orbit coupling, which narrows the ground state's gap by 0.08 eV. Unless it is said below, a deep level stays put while those edges move, so its depth changes by that edge's shift.", "The defect's levels aren't settled, since at a charge of +2, +1, −1 and −2 a run didn't finish or didn't settle, and at a charge of 0 the whole cell rearranged.", "These further numbers aren't settled. A state at a charge of 0 isn't counted, since the whole cell rearranged. r²SCAN+rVV10 has only that state, and so no level. The formation energy in mid-gap is then 1.42 eV, under the conditions of growth that favour the defect most."], "on_the_method": {"known_error": "This sort of defect wasn't checked systematically, but donors' levels deeper than 0.1 eV were 0.4 eV from measured ones on average, and anion vacancies' 0.6 eV; formation energies were 0.5 eV off for Schottky and Frenkel pairs, nearly all in halides, and a like calculation of neutral oxygen vacancies was 0.8 eV off."}}, "run_times": {"this_property": ["Our DFT code, r²SCAN single point, 2 runs (78 atoms): 8 s (12 k-points) and 18 s (45 k-points) on 16 vCPUs (AMD EPYC).", "Our DFT code, r²SCAN single point with band energies, 4 runs (78 atoms): from 15 s (12 k-points, bands at 10 k-points) to 38 s (12 k-points, bands at 55 k-points) on 16 vCPUs, summing to 95 s.", "Our DFT code, HSE06 single point with band energies (78 atoms, 9 k-points, bands at 3 k-points): 5.7 min on 32 vCPUs (Intel Xeon).", "Our DFT code, r²SCAN DFPT Γ-point phonons, permittivity and Born charges with their ground state (78 atoms, 12 k-points, further k-points of its own for the field's response): 12 min on 16 vCPUs (Intel Xeon).", "Its runs, timed or not, include those on the perfect crystal, and any on an element, but not those behind its hull of competing phases."]}}